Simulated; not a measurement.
{"material": "amorphous Y₇₃Hf₂₁Al₆ oxynitride with 40% N", "family": "amorphous high-κ oxides", "design": {"base": "Y", "second": "Al", "second_percent": 6, "third": "Hf", "third_percent": 21, "fourth": null, "fourth_percent": 0, "nitrogen": 40}, "nominal_atomic_percent": {"Al": 2.57, "Hf": 8.98, "N": 22.89, "O": 34.33, "Y": 31.23}, "method": "One cell of this glass, which learned potentials quenched from the melt and DFT then relaxed. One cell's values scatter about the glass's. Springs kept the hot anions from pairing. So fast a quench leaves more disorder than a real glass has, and the composition may really crystallise or unmix. VASP then calculated the cells in r²SCAN+rVV10 at one k-point, without spin. A cell counts as relaxed if no force is over 0.15 eV/Å. A learned potential proposes how the ions follow a strain or a field, and directions in which it slides are pinned. That can leave one cell's modulus a fifth too high. The moduli are Voigt's averages, an upper bound. Neighbours are counted within 1.32 times the cation's usual distance to its three nearest anions, and their means are over the cations. The mean bond length averages each kind of bond's median. The formation energy is from the elements' crystals and molecules, whose runs had their own cutoff and k-meshes, with no correction. The electrons' responses are plain r²SCAN's. The spectrum is of independent electrons on a finer mesh, with the empty bands raised by HSE06's shift. Tauc's line is fitted where α is 30,000 to 200,000 per cm, and no gap is given where it ends well below the cells' lowest transitions. The index is at 633 nm, from ε∞ in a finite field, with that spectrum's dispersion.", "check_against_measurements": {"summary": "Against measurements on dense films and bulk glasses of oxides and oxynitrides, this method's mean error, and its root-mean-square error in a change, were: density 1% low and 5% (45 cases); Young's modulus 18% low and 21% (29 cases); index 1% high and 3% (34 cases); dielectric constant κ 3% low and 37% (76 cases); Tauc gap 13% low and 23% (31 cases, and 1 with no value). Over amorphous materials of all sorts, they were 1% high and 2% for 50 bond lengths, and 1% high and 13% for 53 coordination numbers. No formation energy or thermal conductivity was compared.", "properties": {"density": {"bar": "met", "least_change_taken_as_resolved": "12%"}, "Young's modulus": {"bar": "missed, with an error in a change of 21% (23% among films), against a bar of 11% and 64% for predicting no change", "least_change_taken_as_resolved": "26%"}, "refractive index": {"bar": "missed, with an error in a change of 4.1% among films, against a bar of 3.5% and 19% for predicting no change", "least_change_taken_as_resolved": "7%"}, "dielectric constant κ": {"bar": "missed, with an error in a change of 37% (45% among films), against a bar of 15% and 90% for predicting no change", "least_change_taken_as_resolved": "57%"}, "Tauc gap": {"bar": "missed, with an error in a change of 23%, against a bar of 9% and 39% for predicting no change", "least_change_taken_as_resolved": "26%"}, "mean bond length": {"bar": "missed, with an error in a change of 2.7% among films, against a bar of 2% and 22% for predicting no change", "least_change_taken_as_resolved": "4%"}, "mean coordination number": {"bar": "missed, with an error in a change of 13% (15% among films), against a bar of 10% and 69% for predicting no change", "least_change_taken_as_resolved": "17%"}}}, "atoms_in_the_cell": {"Al": 3, "Hf": 9, "N": 24, "O": 36, "Y": 33}, "density_g_per_cm3": 5.982, "youngs_modulus_gpa": 120.839, "mean_coordination": 5.489, "mean_bond_length_angstrom": 2.246, "formation_energy_ev_per_atom": -2.904, "static_dielectric_constant": 22.309, "refractive_index": 2.27, "tauc_gap_ev": 3.3, "bulk_modulus_gpa": 120.347, "shear_modulus_gpa": 45.338, "electronic_dielectric_constant": 4.861, "hse06_gap_between_levels_at_gamma_ev": 3.282, "failures": [], "structure_from_the_learned_potential": {"cubic_cell_side_angstrom": 11.535, "positions_angstrom": {"Al": [[5.17, 7.131, 5.015], [5.461, 1.691, 4.25], [10.144, 6.064, 4.407]], "Hf": [[7.779, 5.762, 0.824], [11.335, 8.024, 6.03], [7.678, 8.123, 6.778], [11.483, 10.405, 0.433], [1.544, 1.574, 11.112], [10.403, 10.333, 3.355], [10.407, 7.424, 1.301], [6.315, 7.472, 9.629], [11.174, 4.541, 10.67]], "N": [[10.785, 4.068, 8.7], [9.596, 4.379, 5.034], [3.047, 2.357, 0.86], [1.803, 11.137, 0.397], [10.995, 0.177, 10.395], [4.855, 0.06, 10.195], [11.398, 9.064, 2.107], [1.744, 1.918, 9.145], [8.633, 7.581, 0.252], [7.457, 4.012, 7.749], [0.021, 2.868, 0.251], [6.129, 3.002, 5.308], [9.037, 4.274, 0.099], [6.163, 8.529, 2.338], [0.103, 5.883, 0.866], [8.055, 6.966, 8.45], [11.442, 9.778, 5.077], [9.287, 6.195, 2.708], [0.338, 6.841, 4.366], [6.206, 8.636, 5.258], [1.71, 5.082, 10.251], [6.36, 5.375, 2.29], [11.362, 8.64, 10.839], [9.306, 7.326, 5.663]], "O": [[10.301, 0.083, 1.729], [5.771, 8.64, 8.013], [4.166, 6.407, 6.277], [3.053, 1.335, 6.355], [10.662, 9.003, 7.869], [0.478, 3.444, 3.218], [3.854, 1.837, 3.607], [2.795, 8.143, 1.154], [3.847, 7.494, 3.812], [9.033, 2.498, 2.837], [4.467, 11.051, 1.67], [2.523, 8.823, 9.639], [6.24, 2.126, 2.62], [6.495, 5.666, 10.777], [8.59, 9.688, 2.847], [7.614, 9.447, 10.03], [0.967, 0.99, 4.25], [6.107, 0.772, 7.695], [9.762, 1.575, 6.71], [6.061, 0.036, 4.483], [4.025, 3.676, 8.274], [5.707, 3.01, 10.739], [5.41, 8.369, 11.251], [0.347, 11.461, 7.438], [4.637, 6.457, 9.093], [3.022, 4.541, 3.547], [8.522, 1.648, 9.613], [1.568, 7.469, 6.872], [9.38, 0.251, 4.472], [3.724, 5.224, 0.88], [1.572, 4.242, 6.149], [2.701, 10.233, 3.778], [3.539, 9.989, 6.802], [6.557, 5.977, 5.137], [7.511, 0.256, 0.595], [7.981, 10.088, 7.128]], "Y": [[10.513, 2.26, 4.579], [2.245, 2.741, 4.772], [1.691, 4.021, 8.292], [5.66, 10.445, 6.582], [1.784, 4.239, 1.484], [5.237, 1.283, 0.458], [3.535, 8.004, 7.814], [4.252, 4.648, 10.345], [9.293, 5.138, 7.249], [7.0, 11.466, 9.562], [9.964, 10.867, 6.499], [4.746, 7.075, 1.561], [2.245, 5.969, 5.159], [7.593, 3.703, 9.924], [3.908, 1.444, 8.384], [7.508, 4.235, 3.959], [0.715, 10.034, 9.064], [7.312, 9.418, 0.733], [1.884, 11.096, 5.769], [7.592, 2.079, 6.796], [10.29, 4.178, 2.087], [4.913, 9.804, 3.506], [2.551, 0.479, 2.402], [1.711, 8.409, 3.107], [7.864, 0.601, 2.853], [9.426, 8.317, 9.673], [1.628, 7.205, 11.045], [7.698, 7.718, 3.619], [4.678, 3.811, 2.342], [5.518, 4.634, 6.839], [9.59, 1.498, 0.109], [10.916, 1.704, 8.604], [3.732, 9.948, 11.264]]}}, "structure_relaxed_by_dft": {"cubic_cell_side_angstrom": 11.538, "positions_angstrom": {"Al": [[5.183, 7.124, 5.037], [5.44, 1.692, 4.239], [10.148, 6.063, 4.387]], "Hf": [[7.814, 5.799, 0.83], [11.332, 8.036, 6.01], [7.686, 8.096, 6.769], [11.484, 10.376, 0.411], [1.578, 1.591, 11.127], [10.404, 10.365, 3.338], [10.46, 7.43, 1.247], [6.313, 7.482, 9.641], [11.18, 4.535, 10.65]], "N": [[10.796, 4.045, 8.683], [9.6, 4.378, 5.031], [3.048, 2.357, 0.859], [1.79, 11.16, 0.389], [10.872, 0.043, 10.355], [4.86, 0.052, 10.216], [11.387, 9.061, 2.112], [1.753, 1.826, 9.14], [8.635, 7.627, 0.252], [7.431, 4.01, 7.755], [0.002, 2.834, 0.203], [6.126, 3.0, 5.298], [9.069, 4.323, 0.067], [6.166, 8.542, 2.356], [0.141, 5.861, 0.851], [8.071, 6.973, 8.464], [11.435, 9.79, 5.067], [9.285, 6.172, 2.67], [0.336, 6.836, 4.349], [6.206, 8.643, 5.257], [1.726, 5.034, 10.217], [6.365, 5.379, 2.269], [11.381, 8.557, 10.866], [9.298, 7.317, 5.638]], "O": [[10.365, 0.097, 1.722], [5.785, 8.608, 7.987], [4.172, 6.412, 6.297], [3.025, 1.388, 6.316], [10.668, 8.982, 7.848], [0.484, 3.443, 3.207], [3.837, 1.834, 3.587], [2.797, 8.164, 1.174], [3.861, 7.484, 3.828], [9.029, 2.489, 2.827], [4.448, 11.042, 1.686], [2.533, 8.816, 9.659], [6.222, 2.104, 2.62], [6.518, 5.698, 10.775], [8.584, 9.726, 2.837], [7.559, 9.454, 10.024], [0.94, 0.991, 4.266], [6.112, 0.772, 7.713], [9.753, 1.585, 6.725], [6.038, 0.039, 4.504], [4.055, 3.608, 8.31], [5.745, 3.077, 10.924], [5.407, 8.372, 11.276], [0.336, 11.461, 7.447], [4.598, 6.487, 9.135], [3.044, 4.556, 3.521], [8.515, 1.676, 9.626], [1.614, 7.617, 6.798], [9.373, 0.262, 4.479], [3.69, 5.268, 0.848], [1.654, 4.269, 6.161], [2.696, 10.241, 3.815], [3.555, 10.14, 6.959], [6.57, 5.983, 5.174], [7.51, 0.258, 0.602], [8.0, 10.066, 7.132]], "Y": [[10.509, 2.269, 4.58], [2.234, 2.77, 4.733], [1.711, 3.937, 8.288], [5.696, 10.442, 6.598], [1.789, 4.266, 1.496], [5.23, 1.27, 0.481], [3.559, 8.036, 7.825], [4.265, 4.65, 10.338], [9.278, 5.125, 7.247], [7.012, 11.494, 9.585], [9.961, 10.875, 6.5], [4.747, 7.077, 1.587], [2.267, 5.998, 5.145], [7.587, 3.726, 9.953], [3.882, 1.351, 8.341], [7.507, 4.272, 3.963], [0.721, 9.998, 9.035], [7.284, 9.435, 0.729], [1.873, 11.117, 5.79], [7.584, 2.078, 6.805], [10.292, 4.154, 2.069], [4.902, 9.8, 3.533], [2.529, 0.466, 2.419], [1.707, 8.418, 3.119], [7.85, 0.595, 2.867], [9.406, 8.366, 9.678], [1.697, 7.154, 11.034], [7.72, 7.759, 3.606], [4.7, 3.814, 2.276], [5.49, 4.604, 6.836], [9.577, 1.458, 0.11], [10.883, 1.673, 8.631], [3.724, 9.942, 11.289]]}}, "run_times": ["melt and quench on the learned potential PET-MAD-S 1.6 (with VASP's single points, to correct its pressure), 6 runs (96 to 105 atoms): 7,631 to 12,032 s each on 4 vCPUs (AMD EPYC).", "r²SCAN+rVV10 relaxation in VASP, 6 runs (96 to 105 atoms): 214 to 755 s each on 16 vCPUs (AMD EPYC).", "r²SCAN response to a field in VASP, 4 runs (96 to 105 atoms): 1,015 to 3,141 s each on 16 vCPUs (AMD EPYC, Intel Xeon).", "r²SCAN+rVV10 force constants in VASP, 4 runs (96 to 105 atoms): 339 to 769 s each on 16 vCPUs (AMD EPYC, Intel Xeon).", "r²SCAN+rVV10 elastic constants in VASP, 6 runs (96 to 105 atoms): 941 to 1,404 s each on 16 vCPUs (AMD EPYC, Intel Xeon).", "HSE06 levels in VASP, 4 runs (96 to 105 atoms): 258 to 460 s each on 16 vCPUs (AMD EPYC, Intel Xeon).", "r²SCAN optical spectrum in VASP, 4 runs (96 to 105 atoms): 550 to 980 s each on 16 vCPUs (AMD EPYC, Intel Xeon)."]}